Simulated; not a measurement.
{"material": "amorphous Mg₀.₇Y₀.₃O₀.₈₄N₀.₂₁ on 4H-SiC", "family": "amorphous insulators on GaN and silicon carbide", "design": {"channel": "4H-SiC", "host": "Mg", "guest": "Y", "share": 0.3, "nitrogen": 0.2}, "what": "one cell of amorphous Mg₀.₇Y₀.₃O₀.₈₄N₀.₂₁", "formula": "Mg42Y18N12O51", "method": "Quenched from the melt with the learned potential PET-MAD, which also gave the vibrations, and relaxed with its cell in r²SCAN (our DFT code). The gap with vibrations is from one snapshot, so its difference from the gap at rest is noisy. A gap is at Γ. It passes over one filled level for every 20 anions, and up to as many empty ones that are spread over fewer than ten atoms. The optical permittivity is from r²SCAN in VASP.", "check_against_measurements": {"summary": "Barriers for holes were compared with 18 photoemission values from three groups, mostly of simple oxides on GaN. A change of insulator within one group's values was 0.63 eV off, against 1.03 eV for predicting no change, but among the metal oxides alone it was hardly better than predicting no change. Barriers for electrons failed the same check (1.6 eV off, no better than no change), and oxynitrides, the interface's own dipole and the other properties are unchecked.", "properties": {"barrier for holes": {"bar": "missed, with an error in a change of 0.63 eV, where 0.5 was allowed and predicting no change gives 1.03", "least_change_taken_as_resolved": "0.65 eV"}}, "failed": {"barrier for electrons": "an error in a change of 1.63 eV, against a bar of 0.50 and 1.60 for predicting no change"}}, "known_limit": "Against 12 measured cases on GaN and SiC, ten of this method's conduction edges were within about 0.8 eV, as often high as low. MgO's was about 3 eV too low, and that of an oxide of Al and Ti 1.5 eV too high. So a change in the barrier for electrons between insulators was no better than predicting none.", "caveats": ["By our own rule, a cell is partly crystallised if its cations' strongest Bragg peak is over half a perfect crystal's. Glassy ones have 0.15 to 0.4 of it, and some lie between.", "The hybrid's gaps of these glasses can miss those of real films by about 2 eV either way. Silica's is 9.9 eV against a measured 8.9 (Afanas'ev and Stesmans, 2000), and MgO's barriers on GaN are 2.3 eV for holes and 0.1 for electrons, against a measured 1.2 and 2.8 (Supardan and colleagues, 2019)."], "quench_ps": 14.1, "partly_crystallised": false, "density_g_cm3": 3.647, "optical_permittivity_zz": 3.721, "gap_ev": {"r2scan": 2.393, "hse06": 3.091, "dielectric_dependent_pbe0": 3.943, "dielectric_dependent_pbe0_with_vibrations": 3.968}, "cations": {"Mg": {"anions_around": 4.262, "median_bond_angstrom": 2.042}, "Y": {"anions_around": 5.944, "median_bond_angstrom": 2.301}}, "largest_force_left_ev_angstrom": 0.032, "structure_from_learned_potential": {"lattice_angstrom": [[11.78, 0.0, 0.0], [0.0, 11.78, 0.0], [0.0, 0.0, 11.78]], "sites_fractional": [["O", 0.5982, 0.3433, 0.0165], ["Y", 0.3436, 0.6361, 0.495], ["N", 0.1256, 0.137, 0.4652], ["O", 0.9442, 0.1768, 0.9962], ["Mg", 0.3627, 0.5625, 0.2394], ["O", 0.7928, 0.0915, 0.657], ["Mg", 0.7281, 0.2637, 0.636], ["O", 0.9136, 0.284, 0.6478], ["Mg", 0.4765, 0.0871, 0.4081], ["O", 0.7915, 0.3017, 0.8484], ["O", 0.3673, 0.5633, 0.657], ["O", 0.4794, 0.9193, 0.7765], ["Mg", 0.1497, 0.8516, 0.645], ["N", 0.0114, 0.6253, 0.3359], ["Mg", 0.3756, 0.5592, 0.8208], ["N", 0.8796, 0.9506, 0.1655], ["Mg", 0.7363, 0.4693, 0.5082], ["Mg", 0.2151, 0.6359, 0.958], ["Mg", 0.9622, 0.6505, 0.7639], ["Mg", 0.2153, 0.8429, 0.8787], ["Mg", 0.1971, 0.9817, 0.4151], ["Y", 0.7882, 0.2907, 0.0351], ["Mg", 0.9687, 0.9315, 0.3103], ["Mg", 0.7372, 0.7197, 0.6357], ["Y", 0.609, 0.6292, 0.3596], ["Mg", 0.9025, 0.5703, 0.0027], ["Mg", 0.9688, 0.8483, 0.0471], ["O", 0.4168, 0.2322, 0.4621], ["Mg", 0.3762, 0.9125, 0.6298], ["O", 0.0843, 0.181, 0.8016], ["N", 0.4574, 0.101, 0.0426], ["Mg", 0.5072, 0.759, 0.8129], ["O", 0.7073, 0.439, 0.6754], ["N", 0.1339, 0.7846, 0.0371], ["Y", 0.125, 0.6687, 0.1882], ["O", 0.0253, 0.5167, 0.0966], ["Mg", 0.8385, 0.033, 0.0154], ["Mg", 0.0807, 0.082, 0.9336], ["O", 0.2653, 0.6811, 0.3176], ["O", 0.8132, 0.6241, 0.5199], ["Y", 0.2143, 0.9323, 0.139], ["O", 0.5643, 0.3284, 0.2572], ["Mg", 0.35, 0.8311, 0.3469], ["Mg", 0.5809, 0.893, 0.462], ["N", 0.1356, 0.3573, 0.2605], ["O", 0.9974, 0.4106, 0.451], ["O", 0.2194, 0.5057, 0.8487], ["O", 0.8488, 0.7806, 0.7461], ["O", 0.1283, 0.8792, 0.2947], ["O", 0.7319, 0.7586, 0.2951], ["O", 0.6068, 0.6562, 0.7207], ["Mg", 0.4758, 0.3772, 0.4015], ["Y", 0.5181, 0.2682, 0.8592], ["O", 0.8564, 0.7332, 0.0087], ["Y", 0.2167, 0.3162, 0.8311], ["O", 0.0038, 0.5166, 0.6745], ["O", 0.5897, 0.1952, 0.7048], ["Y", 0.8711, 0.9564, 0.5496], ["N", 0.3553, 0.1929, 0.7778], ["Y", 0.6332, 0.0062, 0.7077], ["O", 0.9616, 0.9661, 0.918], ["Mg", 0.8645, 0.4246, 0.7412], ["Mg", 0.8665, 0.71, 0.3827], ["Y", 0.4546, 0.7364, 0.0622], ["O", 0.5604, 0.4989, 0.4863], ["Mg", 0.1634, 0.4778, 0.3891], ["Y", 0.9392, 0.4633, 0.2677], ["Mg", 0.0425, 0.3707, 0.6044], ["O", 0.5026, 0.4485, 0.8151], ["O", 0.189, 0.2832, 0.0176], ["N", 0.2567, 0.8402, 0.5112], ["O", 0.3393, 0.4709, 0.3784], ["N", 0.5306, 0.6047, 0.1862], ["O", 0.8574, 0.5503, 0.8484], ["O", 0.872, 0.0543, 0.3907], ["Y", 0.7106, 0.6921, 0.1151], ["O", 0.6993, 0.8748, 0.575], ["Mg", 0.7088, 0.9138, 0.2301], ["Mg", 0.6007, 0.4545, 0.1421], ["Mg", 0.9742, 0.8795, 0.7844], ["Mg", 0.5614, 0.2155, 0.1261], ["O", 0.1597, 0.5935, 0.5216], ["N", 0.876, 0.2736, 0.2434], ["O", 0.2292, 0.015, 0.9641], ["Mg", 0.1755, 0.428, 0.1037], ["Mg", 0.8198, 0.1081, 0.2322], ["O", 0.2665, 0.5655, 0.1044], ["Mg", 0.1923, 0.5236, 0.6758], ["O", 0.093, 0.7618, 0.7746], ["N", 0.7106, 0.1291, 0.0942], ["Mg", 0.2945, 0.155, 0.0525], ["O", 0.7502, 0.2988, 0.4743], ["O", 0.4922, 0.0149, 0.5588], ["O", 0.1906, 0.3486, 0.6526], ["Mg", 0.72, 0.3304, 0.3174], ["Mg", 0.475, 0.9797, 0.193], ["O", 0.7541, 0.5096, 0.0647], ["Mg", 0.6076, 0.0116, 0.007], ["O", 0.6221, 0.7043, 0.9426], ["N", 0.3594, 0.7174, 0.8975], ["Y", 0.2473, 0.2183, 0.3501], ["O", 0.3713, 0.8505, 0.1784], ["Y", 0.6703, 0.5283, 0.8636], ["Y", 0.0497, 0.2268, 0.1521], ["Y", 0.9303, 0.2279, 0.4397], ["Mg", 0.3613, 0.0317, 0.8507], ["Y", 0.8993, 0.1625, 0.7912], ["Y", 0.1672, 0.1143, 0.6528], ["O", 0.0244, 0.9781, 0.6608], ["Mg", 0.539, 0.5132, 0.6529], ["O", 0.4863, 0.7584, 0.429], ["O", 0.9622, 0.8305, 0.4508], ["Mg", 0.1205, 0.7485, 0.4186], ["Mg", 0.7587, 0.8046, 0.8876], ["O", 0.3449, 0.0197, 0.3321], ["O", 0.7148, 0.9701, 0.8841], ["O", 0.5883, 0.9917, 0.3243], ["Mg", 0.4441, 0.1824, 0.6232], ["O", 0.1917, 0.1173, 0.1855], ["O", 0.5989, 0.8703, 0.1071], ["O", 0.7515, 0.4971, 0.3234], ["O", 0.2506, 0.9553, 0.7361], ["Mg", 0.9838, 0.5702, 0.5131]]}, "structure_after_r2scan": {"lattice_angstrom": [[11.506, 0.295, 0.07], [0.295, 11.668, -0.272], [0.07, -0.272, 12.241]], "sites_fractional": [["O", 0.5718, 0.3312, 0.0274], ["Y", 0.3501, 0.6275, 0.498], ["N", 0.119, 0.1504, 0.4608], ["O", 0.9337, 0.1735, 0.9952], ["Mg", 0.3761, 0.5788, 0.2329], ["O", 0.7676, 0.1107, 0.6552], ["Mg", 0.6993, 0.2697, 0.6173], ["O", 0.9571, 0.2681, 0.6473], ["Mg", 0.4741, 0.0853, 0.4235], ["O", 0.747, 0.2788, 0.8547], ["O", 0.377, 0.5567, 0.6576], ["O", 0.4601, 0.9161, 0.7576], ["Mg", 0.1429, 0.8684, 0.6465], ["N", 0.0236, 0.6244, 0.349], ["Mg", 0.3858, 0.5621, 0.8169], ["N", 0.8744, 0.9418, 0.1614], ["Mg", 0.7642, 0.4717, 0.5028], ["Mg", 0.2286, 0.6257, 0.9704], ["Mg", 0.9805, 0.6413, 0.7756], ["Mg", 0.2083, 0.8278, 0.8936], ["Mg", 0.1878, 0.9843, 0.4187], ["Y", 0.7714, 0.2869, 0.0357], ["Mg", 0.9662, 0.9347, 0.301], ["Mg", 0.7441, 0.7269, 0.641], ["Y", 0.6085, 0.6203, 0.3534], ["Mg", 0.9108, 0.5511, 0.0025], ["Mg", 0.9673, 0.8406, 0.0416], ["O", 0.4085, 0.2428, 0.4519], ["Mg", 0.3687, 0.9136, 0.6098], ["O", 0.0779, 0.1803, 0.8173], ["N", 0.4355, 0.0861, 0.1106], ["Mg", 0.5054, 0.7663, 0.8135], ["O", 0.7318, 0.439, 0.6671], ["N", 0.1373, 0.7801, 0.0419], ["Y", 0.1228, 0.6779, 0.1915], ["O", 0.0276, 0.5157, 0.11], ["Mg", 0.8283, 0.0304, 0.0169], ["Mg", 0.0708, 0.0706, 0.9299], ["O", 0.2577, 0.6719, 0.3252], ["O", 0.8273, 0.6321, 0.5274], ["Y", 0.223, 0.9392, 0.1358], ["O", 0.5724, 0.3449, 0.2552], ["Mg", 0.3405, 0.8224, 0.3509], ["Mg", 0.5859, 0.8823, 0.4618], ["N", 0.1429, 0.3588, 0.2663], ["O", 0.9606, 0.4137, 0.463], ["O", 0.2293, 0.5025, 0.8471], ["O", 0.8469, 0.7587, 0.7646], ["O", 0.1322, 0.8769, 0.2914], ["O", 0.7312, 0.754, 0.3012], ["O", 0.6138, 0.6636, 0.7204], ["Mg", 0.4905, 0.3766, 0.3995], ["Y", 0.5403, 0.287, 0.8553], ["O", 0.861, 0.7184, 0.0046], ["Y", 0.2093, 0.3112, 0.8489], ["O", 0.0312, 0.515, 0.6688], ["O", 0.5477, 0.2225, 0.6749], ["Y", 0.8557, 0.9761, 0.5378], ["N", 0.3687, 0.1996, 0.8552], ["Y", 0.6049, 0.0203, 0.6979], ["O", 0.9518, 0.9544, 0.918], ["Mg", 0.898, 0.4231, 0.71], ["Mg", 0.8668, 0.7116, 0.3926], ["Y", 0.4633, 0.7407, 0.0589], ["O", 0.5713, 0.5027, 0.4901], ["Mg", 0.1959, 0.4979, 0.3614], ["Y", 0.9508, 0.464, 0.2776], ["Mg", 0.0901, 0.3712, 0.5638], ["O", 0.5282, 0.4642, 0.8136], ["O", 0.189, 0.2841, 0.0261], ["N", 0.243, 0.8299, 0.511], ["O", 0.3735, 0.4894, 0.3624], ["N", 0.5393, 0.6144, 0.1793], ["O", 0.8907, 0.5184, 0.8481], ["O", 0.8625, 0.0601, 0.3803], ["Y", 0.7168, 0.6915, 0.1183], ["O", 0.7031, 0.8803, 0.5805], ["Mg", 0.7124, 0.9112, 0.2384], ["Mg", 0.5925, 0.4563, 0.1304], ["Mg", 0.9573, 0.8766, 0.7793], ["Mg", 0.5464, 0.2158, 0.1434], ["O", 0.1833, 0.523, 0.5181], ["N", 0.8791, 0.2742, 0.2415], ["O", 0.2281, 0.9997, 0.9505], ["Mg", 0.1847, 0.4248, 0.1185], ["Mg", 0.8156, 0.1102, 0.2267], ["O", 0.2713, 0.5615, 0.111], ["Mg", 0.2111, 0.51, 0.6795], ["O", 0.0984, 0.7738, 0.7696], ["N", 0.7017, 0.1305, 0.1006], ["Mg", 0.3205, 0.1592, 0.0146], ["O", 0.7422, 0.298, 0.4664], ["O", 0.4917, 0.0016, 0.5537], ["O", 0.2248, 0.3128, 0.6569], ["Mg", 0.7258, 0.3396, 0.3145], ["Mg", 0.471, 0.9684, 0.2217], ["O", 0.7517, 0.4993, 0.0527], ["Mg", 0.5918, 0.0125, 0.029], ["O", 0.6259, 0.7074, 0.9425], ["N", 0.3619, 0.7167, 0.9012], ["Y", 0.246, 0.2049, 0.3338], ["O", 0.37, 0.836, 0.191], ["Y", 0.6946, 0.5424, 0.8495], ["Y", 0.0452, 0.2327, 0.142], ["Y", 0.9292, 0.2305, 0.4283], ["Mg", 0.3366, 0.0311, 0.8207], ["Y", 0.8845, 0.1641, 0.7872], ["Y", 0.1219, 0.1359, 0.6435], ["O", 0.9943, 0.9842, 0.6654], ["Mg", 0.5575, 0.5189, 0.6505], ["O", 0.4831, 0.754, 0.4322], ["O", 0.9554, 0.8458, 0.4414], ["Mg", 0.1137, 0.7626, 0.4127], ["Mg", 0.754, 0.8087, 0.8976], ["O", 0.3405, 0.0116, 0.3491], ["O", 0.6907, 0.9711, 0.8897], ["O", 0.5915, 0.9856, 0.3377], ["Mg", 0.3907, 0.253, 0.6156], ["O", 0.1531, 0.1036, 0.2012], ["O", 0.6039, 0.8659, 0.1172], ["O", 0.7639, 0.5028, 0.3302], ["O", 0.2416, 0.9977, 0.6931], ["Mg", 0.9992, 0.5699, 0.5146]]}, "run_times": ["r²SCAN and HSE06 on the channel's crystal in our DFT code (8 atoms): 8 s on 16 vCPUs (Intel Xeon).", "melt, quench and vibrations of the glass with PET-MAD, 6 runs (123 atoms): 876 to 2,279 s each on 4 vCPUs (AMD EPYC, Intel Xeon).", "r²SCAN relaxation of the glass in our DFT code, 6 runs (123 atoms): 94 to 448 s each on 16 vCPUs (AMD EPYC, Intel Xeon).", "levels of the glass in our DFT code, once with HSE06 and twice with dielectric-dependent PBE0, 6 runs (123 atoms): 321 to 802 s each on 16 vCPUs (AMD EPYC, Intel Xeon).", "melt and quench of the insulator on the channel with PET-MAD, 10 runs (295 atoms): 813 to 1,459 s each on 16 vCPUs (AMD EPYC, Intel Xeon).", "r²SCAN relaxation of the stack in our DFT code, 10 runs (391 atoms): 237 to 589 s each on 16 vCPUs (AMD EPYC, Intel Xeon)."]}